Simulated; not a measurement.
{"formula": "CaLaPt4", "space_group": "F-43m", "property": "optical response and colour of a metal", "method": {"name": "r²SCAN", "program": "dft", "known_error": "In our tests on 21 metals, its reflectance near 633 nm missed the measured one by 4 percentage points in the median, but by 19 to 28 in copper, TiN and AuAl₂, and in an earlier test by 38 in VN."}, "notes": ["The spectrum is that of independent particles, without local fields or spin–orbit coupling. The free electrons' damping isn't calculated, but taken as 0.1 eV. The transitions between bands are smeared by 0.1 eV, and their lifetimes, which would smooth peaks and dips, are left out.", "A reflectance is a flat surface's at normal incidence, and the colour is that of its mirror reflection in daylight. They and ε are means over polarisations. The film is free-standing and has that mean ε, and the sunlight is AM1.5G. The sphere is far smaller than the wavelength, and a value for a range is a mean over photon energy. The dip is the lowest clear local minimum from 390 to 750 nm, and its place is only rough.", "r²SCAN misplaces the f levels of La, so the transitions from or to them are unreliable.", "The lowest plasmon is taken as the first energy at which ε₁ rises through zero with an ε₂ under 2, or under 5 if that zero is sharp. The strongest peak of energy loss can lie far higher. Over 8 eV ε₁ often grazes zero, so the plasmon can be many eV wide, and another zero could have counted. Its energy hasn't been tested against measurement."], "values": {"unscreened_plasma_energy_of_free_electrons_eV": 4.44, "lowest_plasmon_eV": 11.93, "interband_onset_eV": null, "reflectance_percent": {"450 nm": 48, "550 nm": 59, "633 nm": 57, "650 nm": 56}, "permittivity_at_633_nm": {"ε1": -1.6, "ε2": 22}, "dip_in_reflectance": {"wavelength_nm": 490, "reflectance_percent": 43}, "interband_ε2": {"0.5 eV": 32, "0.75 eV": 34, "1 eV": 51, "1.25 eV": 26, "1.5 eV": 32, "2 eV": 23, "3 eV": 16, "5 eV": 8.3}, "plasmonic_quality_−ε1/ε2_at_633_nm": 0.07, "colour_CIELAB": {"L*": 80, "a*": 2, "b*": 9, "C*": 9}, "sunlight_absorbed_by_an_opaque_piece_percent": 41, "daylight_through_a_10_nm_film_percent": 27, "absorption_of_a_small_sphere_in_water_um2_per_um3": {"400 to 700 nm": 16, "700 to 1350 nm": 4.7}, "mean_interband_ε2_from_800_to_2500_nm": 35}, "structure": {"cell": {"a": 7.742}, "sites": [["Ca", "4a", 0, 0, 0], ["La", "4c", 0.25, 0.25, 0.25], ["Pt", "16e", 0.6255, 0.6255, 0.6255]], "relaxed_in": "r²SCAN", "starting_structure": "a calculated one from the Alexandria database"}, "ground_state": {"method": "r²SCAN", "program": "dft", "energy_above_hull_meV_per_atom": 0, "magnetic_order": "none"}, "notes_on_the_results": {"notes": ["The mean ε₁ first rises through zero at 0.73 eV, but with an ε₂ of 38 that is too damped to count as a plasmon. The lowest zero that is sharp, or has little loss, is the plasmon at 11.93 eV.", "Up to 8 eV, the mean ε₂ of the transitions between bands has local peaks of 51 at 1.0 eV and 17 at 2.9 eV. It is already over 1 at 0.3 eV, the lowest energy that is looked at, so no onset is given. A clear window, in which it stays under 1 just above the plasmon, is looked for only where the plasmon lies under 5 eV.", "Between 0.5 and 5 eV, a small sphere of it in water absorbs with its most prominent peak at 2.40 eV, where its cross-section for each volume is 23 μm² per μm³ and ε is −1.8 + 11i. By 5 eV that cross-section has risen further, to 60. The sphere's plasmon needs ε₁ near −3.5 and a small ε₂."]}, "run_times": {"this_property": ["r²SCAN single point with independent-particle optics (6 atoms, 8×8×8 k-mesh, 119 bands, k·p interpolation between the k-points): 43 s on 4 vCPUs (AMD EPYC)."]}}